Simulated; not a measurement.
{"formula": "CaMg4Cu2", "space_group": "Cmmm", "property": "plasma frequency and Fermi velocity", "method": {"name": "r²SCAN", "program": "The DFT code and BoltzTraP2 26.3.1", "known_error": "In our tests on 28 metals, its plasma frequencies missed the measured ones by 13% in the median and were mostly too high, most of all in the magnets Fe and FeSn, at 1.7 and 2.6 times the measured."}, "notes": ["BoltzTraP2 interpolated the bands from 1632 irreducible k-points. The sums over the Fermi surface are at 300 K, without spin–orbit coupling. The plasma frequency is Drude's, unscreened. All electrons are taken to have one mean free path λ, which isn't calculated. Correlations that make electrons heavier are left out."], "structure": {"cell": {"a": 4.256, "b": 16.016, "c": 4.327}, "sites": [["Ca", "2a", 0, 0, 0], ["Mg", "4i", 0, 0.3256, 0], ["Mg", "4j", 0, 0.1754, 0.5], ["Cu", "4j", 0, 0.4261, 0.5]], "relaxed_in": "r²SCAN", "starting_structure": "a calculated one from the Alexandria database"}, "values": {"plasma_frequency_eV": 6.65, "rms_fermi_velocity_1e5_m_per_s": 9.06, "resistivity_times_mean_free_path_1e-16_ohm_m2": 10.5, "lowest_plasma_frequency_eV": 6.46, "highest_plasma_frequency_eV": 6.77, "resistivity_times_mean_free_path_along_best_axis_1e-16_ohm_m2": 9.95, "resistivity_times_mean_free_path_along_worst_axis_1e-16_ohm_m2": 11.3}, "ground_state": {"method": "r²SCAN", "program": "dft", "energy_above_hull_meV_per_atom": 78, "magnetic_order": "none"}, "notes_on_the_results": {"notes": ["The plasma frequency is 6.77 eV along c, 6.70 along a and 6.46 along b, with a root mean square of 6.65. On their own k-mesh, these sums have 0.43 states per eV and atom at the Fermi level.", "The resistivity times λ is 9.95 × 10⁻¹⁶ Ω m² along c, 10.3 along a and 11.3 along b, with a harmonic mean of 10.5."]}, "run_times": {"this_property": ["r²SCAN single point with band energies (7 atoms, 320 k-points, bands at 112 k-points): 18 s on 4 vCPUs (Intel Xeon).", "r²SCAN single point with band energies, 6 runs (7 atoms, 320 k-points): from 9 s (bands at 320 k-points) to 24 s (bands at 1,632 k-points) on 16 vCPUs (Intel Xeon), summing to 78 s.", "BoltzTraP2, band interpolation and Boltzmann transport, 4 runs (7 atoms, 6 bands): from 12 s (112 irreducible k-points) to 23 s (1,632 irreducible k-points) on 4 vCPUs (Intel Xeon), summing to 61 s.", "Together these used 26 vCPU-minutes."]}}